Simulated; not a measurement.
{"formula": "Cs2Hg3Se4", "space_group": "Ibam", "property": "dielectric response", "method": {"name": "r²SCAN perturbation theory for the field, and r²SCAN+rVV10 finite displacements for the vibrations, at 0 K", "program": "dft", "known_error": "In our tests against measurements, in r²SCAN, electronic permittivities of main-group and closed-shell compounds were typically 4% too high (65 crystals), and static ones from 20 to 40 were 16% off (20, mostly measured at room temperature)."}, "notes": ["The indices and the reflectance, at normal incidence, hold well below the gap and above the vibrations, and the polarisability is by Clausius and Mossotti's relation. A single permittivity is a mean over directions, and the single index and the reflectance follow from the mean electronic permittivity. The principal indices are listed lowest first, and the birefringence is their spread.", "Tensors have x along a and y in the plane of a and b, and a Born tensor is that of the atom at its site's listed position, with a row for each direction of the field. An element's sites are numbered in the structure's order.", "The listed frequencies are harmonic, at Γ and transverse, with each degenerate set given once. Stability away from Γ wasn't calculated.", "The values leave out spin–orbit coupling.", "The remaining notes are on the crystal's structure and ground state.", "The gap in r²SCAN+rVV10 is typically 20 to 30% too narrow, by our tests."], "structure": {"cell": {"a": 6.456, "b": 12.11, "c": 14.77}, "sites": [["Cs", "8j", 0.2326, 0.3811, 0], ["Hg", "4a", 0, 0, 0.25], ["Hg", "8g", 0, 0.3366, 0.25], ["Se", "16k", 0.2184, 0.133, 0.1385]], "relaxed_in": "r²SCAN+rVV10", "starting_structure": "a calculated one from the Materials Project"}, "values": {"static_permittivity": 22.1, "electronic_permittivity": 5.64, "ionic_permittivity": 16.4, "refractive_index": 2.38, "principal_refractive_indices": [2.25, 2.369, 2.502], "birefringence": 0.252, "reflectance_below_the_gap": 0.166, "electronic_polarisability_Å3_per_formula_unit": 41.9, "static_permittivity_tensor": [[14.4, 0, 0], [0, 41.8, 0], [0, 0, 10.1]], "electronic_permittivity_tensor": [[6.26, 0, 0], [0, 5.61, 0], [0, 0, 5.06]], "born_charges_e": [{"site": "Cs", "mean": 1.45, "tensor": [[1.27, 0, 0], [-0.01, 1.29, 0], [0, 0, 1.79]]}, {"site": "Hg1", "mean": 2.31, "tensor": [[2.68, 0, 0], [0, 2.83, 0], [0, 0, 1.43]]}, {"site": "Hg2", "mean": 1.61, "tensor": [[2.23, 0, 1.0], [0, 1.69, 0], [0.57, 0, 0.9]]}, {"site": "Se", "mean": -2.11, "tensor": [[-2.42, -0.26, -0.02], [-0.34, -2.2, -0.08], [-0.08, 0.05, -1.7]]}], "infrared_active_frequencies_cm-1": [22, 35, 37, 40, 40, 42, 46, 55, 61, 62, 68, 71, 79, 138, 141, 143, 187, 233, 236], "permittivity_that_each_adds": [10.4, 0.0, 0.0, 0.2, 0.32, 0.0, 0.46, 0.04, 0.97, 1.51, 0.15, 0.0, 1.35, 0.37, 0.16, 0.27, 0.01, 0.18, 0.08], "other_optical_frequencies_cm-1": [27, 31, 32, 33, 33, 34, 37, 42, 45, 47, 49, 59, 59, 59, 59, 66, 70, 75, 78, 82, 89, 94, 128, 140, 144, 148, 149, 188, 189, 194, 234, 240], "highest_polar_longitudinal_frequency_cm-1": 245}, "ground_state": {"method": "r²SCAN+rVV10", "program": "dft", "energy_above_hull_meV_per_atom": 0, "magnetic_order": "none"}, "notes_on_the_results": {"notes": ["Of the 16.4 that the ions add to the mean permittivity, 10.4 comes from the vibration at 22 cm⁻¹ (kinetic energy 44% Hg, 31% Se and 25% Cs), 1.51 from that at 62 cm⁻¹ (62% Se and 34% Hg) and 1.35 from that at 79 cm⁻¹ (53% Cs and 45% Se). The polar vibrations' mean frequency, weighted by what each adds and taken over inverse squares, is 27 cm⁻¹.", "The lowest optical vibration's kinetic energy is 44% Hg, 31% Se and 25% Cs, and the highest one's 61% Se and 39% Hg.", "The structure's symmetry forbids piezoelectricity."]}, "run_times": {"this_property": ["r²SCAN+rVV10 finite-difference Γ-point phonons with their ground state (18 atoms, 45 k-points): 3.1 min on 16 vCPUs (AMD EPYC).", "r²SCAN DFPT permittivity and Born charges with their ground state (18 atoms, 45 k-points, further k-points of its own for the field's response): 47 s on 16 vCPUs (AMD EPYC).", "Together these used 62 vCPU-minutes."]}}